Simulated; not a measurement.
{"formula": "DyNiGe", "space_group": "Pnma", "property": "Bader charges", "method": {"name": "r²SCAN, with Bader's analysis of the density", "program": "our DFT code", "known_error": "In our tests on ten compounds of lanthanides with 4f in the core, our DFT code's charge on the lanthanide was 0.03 to 0.08 e higher than VASP's, and no other element's differed by more."}, "notes": ["A Bader charge is not an oxidation state: in a salt it's usually smaller, and in an alloy it also counts how the atoms share the space.", "Our own script averages the atoms' charges, and gives any maximum of the density on a bond between two like atoms of a non-metal or metalloid to those atoms.", "Electrons between the atoms, as in an electride, count as an atom's unless the density has a maximum there.", "The remaining notes are on the crystal's structure and ground state.", "Dy is calculated as trivalent, with its 4f electrons held in the core, so their moment and levels are left out. Its PAW file is pslibrary's, regenerated with an added f projector that was set by agreement with VASP."], "caution": "The crystal's structure or ground state is in some doubt; see the notes after the results.", "values": {"mean_charges_e": {"Dy": 1.55, "Ni": -0.65, "Ge": -0.9}, "mean_basin_volumes_Å3": {"Dy": 16.0, "Ni": 16.0, "Ge": 20.4}}, "structure": {"cell": {"a": 6.907, "b": 4.204, "c": 7.219}, "sites": [["Dy", "4c", 0.0084, 0.25, 0.2072], ["Ni", "4c", 0.3086, 0.25, 0.9189], ["Ge", "4c", 0.1975, 0.25, 0.5891]], "relaxed_in": "r²SCAN", "starting_structure": "a calculated one from the Materials Project"}, "ground_state": {"method": "r²SCAN", "program": "our DFT code", "energy_above_hull_meV_per_atom": 0, "magnetic_order_without_4f_moments": "none"}, "notes_on_the_results": {"notes": ["The remaining notes are on the crystal's structure and ground state.", "Learned potentials relaxed some other structures of this formula and put them higher, and DFT didn't calculate them, so one may still be lower."]}, "run_times": {"this_property": ["Our DFT code, r²SCAN single point with Bader charges (12 atoms, 400 k-points): 63 s on 4 vCPUs (AMD EPYC)."]}}